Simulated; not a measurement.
{"formula": "BaTiO3", "space_group": "P6_3/mmc", "property": "point defect", "of": {"defect": "interstitial Ba"}, "method": {"name": "HSE06 supercell at one k-point, with the atoms held where r²SCAN left them after a search in PBEsol, and corrected for its size", "program": "VASP 6.6.1, with our DFT code for the band gap and the permittivities, and pydefect 0.10.1 for the correction"}, "notes": ["Only its likeliest places were calculated, so a lower one may have been missed. Only the nearest neighbours are listed, so longer bonds may be left out.", "In such a compound of Ti, HSE06's gap may be too wide as well as too narrow, and the levels' depths err with it.", "The remaining notes are on the crystal's structure and ground state.", "The crystal lies 8 meV per atom above another structure of this formula, a measured one (COD 9016624) in space group R3m.", "A real form can lie above another if it is made at high pressure or temperature. DFT can also misrank two forms, as r²SCAN puts rutile above anatase, and hcp Co above bcc.", "The gap in r²SCAN is typically 20 to 30% too narrow, by our tests."], "caution": "Some of these results are doubtful; see the notes after them.", "structure": {"cell": {"a": 5.727, "c": 13.954}, "sites": [["Ba", "2b", 0, 0, 0.25], ["Ba", "4f", "1/3", "2/3", 0.097], ["Ti", "2a", 0, 0, 0], ["Ti", "4f", "1/3", "2/3", 0.6537], ["O", "6h", 0.5179, 0.0358, 0.25], ["O", "12k", 0.1652, 0.3304, 0.5806]], "relaxed_in": "r²SCAN", "starting_structure": "a measured one from the Crystallography Open Database"}, "values": {"host_band_gap_eV": 3.32, "stable_charges": null, "transition_levels": [{"charges": "+2/+1", "above_valence_band_eV": null, "below_conduction_band_eV": null}, {"charges": "+1/0", "above_valence_band_eV": null, "below_conduction_band_eV": null}]}, "ground_state": {"method": "r²SCAN", "program": "our DFT code", "energy_above_hull_meV_per_atom": 8, "magnetic_order": "none"}, "notes_on_the_results": {"notes": ["The perfect crystal gains by a distortion that a defect or a carrier set off in another calculation, so it is probably unstable at 0 K, and these numbers are for the undistorted form.", "Charges from +2 to 0 were calculated, in a supercell of 90 atoms whose images lie 9.9 Å apart. There, at one mean-value k-point, away from Γ, VASP relaxed six defect structures with PBEsol, and then, with r²SCAN, the best at each charge that the defect held. A relaxation stops, often at its first step in the second functional, once it is predicted to gain under 4 meV more in the first or 8 meV in the second, and that gain is counted. One that runs out of steps may have up to 50 meV left. The size correction (after Kumagai and Oba) uses a static permittivity taken as 121 to over 200 by axis. In our DFT code's perturbation theory with r²SCAN a polar vibration is imaginary, at 123i cm⁻¹, so the crystal has no static permittivity of its own, and that vibration is taken as real and very soft.", "VASP then ran HSE06 on two of the defect's structures and on the perfect cell, with the atoms held. Those are the states that were stable in r²SCAN or might become so, and the hybrid hasn't tested any other charge. The valence-band top is the perfect cell's highest level, moved by r²SCAN's step from its k-point to the true top, and the gap of 3.3 eV is HSE06's by our DFT code.", "The study in r²SCAN has these doubts. A separate search, for the crystal's doping limits, found this defect lower, with a formation energy at the valence-band top of 0.70 eV at a charge of +3. So which charges are stable isn't settled, nor is any level or energy that this undercuts. The hybrid ran only on its structures, so a level beside a charge of +3 isn't settled here either.", "As the Fermi level rises through the gap, the defect's charge seems to go from +2 to +1, then 0. (+2/+1) isn't settled: at a charge of +1, the study in r²SCAN, with self-interaction taken out, traps its electron, and the hybrid binds it less than that study does, and by under 0.6 eV if at all, on a structure from that study. (+1/0) isn't settled: at a charge of +1, the study in r²SCAN, with self-interaction taken out, traps its electron, and the hybrid binds it less than that study does, and by under 0.6 eV if at all, on a structure from that study. It isn't known whether the defect can turn negative.", "Counting from the valence-band top, the study from r²SCAN's energies, in the same gap, has (+2/+1) at 3.03 eV; (+1/0) not settled. That study's energy at a charge of +1 isn't plain r²SCAN's, whose self-interaction tends to spread a carrier. The trapped electron's energy is taken from its orbital, as calculated in the same structure without that carrier.", "At a charge of +2, it has 4 O at 2.25 to 2.74 Å, and one O atom has moved 0.9 Å away from it.", "These further numbers aren't settled. A state at a charge of +1 isn't counted, since a carrier is bound less than in r²SCAN with its self-interaction taken out. If it is counted, then by HSE06's own states, at +2 and +1, (+2/+1) lies 0.18 eV below the conduction-band bottom."], "on_the_method": {"known_error": "This sort of defect wasn't checked systematically, but donors' levels deeper than 0.1 eV were 0.3 eV from measured ones on average, and anion vacancies' 0.5 eV."}}, "run_times": {"this_property": ["Our DFT code, r²SCAN single point (30 atoms, 32 k-points): 21 s on 4 vCPUs (Intel Xeon Platinum 8488C).", "Our DFT code, HSE06 single point (30 atoms, 32 k-points): 66 s on 16 vCPUs (AMD EPYC).", "Our DFT code, r²SCAN single point with band energies (30 atoms, 75 k-points, bands at 4 k-points): 23 s on 4 vCPUs (Intel Xeon 6975P-C).", "Our DFT code, r²SCAN DFPT Γ-point phonons, permittivity and Born charges with their ground state (30 atoms, 50 k-points, further k-points of its own for the field's response): 1.8 min on 16 vCPUs (AMD EPYC).", "pydefect, finite-size charge corrections, 13 runs: 2 to 10 s each on 4 vCPUs, summing to 44 s.", "Its runs, timed or not, include those on the perfect crystal, and the semilocal search for the defect's structures."]}}